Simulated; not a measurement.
{"formula": "Cr2AsSe", "space_group": "P-6m2", "property": "magnetic ground state among collinear orders", "method": {"name": "r²SCAN", "program": "dft", "known_error": "On metals of V to Ni other than oxides and halides in our tests, it told rightly whether a magnet has a net moment or is an antiferromagnet in 82 of 96, made strong magnets' net moments 14% too large on average, and gave moments to 13 of 22 that have no magnetic order. Its competing phases and elements may have used any of our builds. Put on one zero, their energies agreed within 0.13 meV per atom in nine of ten, but about one magnetic run in fifty ended in another state."}, "notes": ["The moments are spins alone, and a site's is that within a sphere whose radius is about 0.4 of its atom's shortest bond.", "The polarisation is averaged over about 0.1 eV.", "In our tests r²SCAN made most magnetic metals' net moments too large, a few by over half. A weak moment can be several times too large, and even a large one may not be real.", "r²SCAN's large moments on Cr made several metals' volumes over 5% too large in our tests.", "r²SCAN puts the magnetic metals Cr, Fe and Co too low in energy beside many of their compounds, so this crystal's energy above the hull may be too high."], "caution": "Some of these results are doubtful; see the notes after them.", "values": {"magnetic_order": "ferromagnetic", "kind_of_order_is_decided_in_this_method": true, "net_moment_μB_per_formula_unit": 7.0, "magnetisation_T": 1.13, "site_moments_μB": {"Cr": 3.37, "As": -0.25, "Se": -0.09}, "spin_polarisation_at_fermi_level_percent": 98, "whole_band_gap_of_the_insulating_spin_eV": 0.54, "list_of_orders": [{"order": "parallel spins", "energy_meV_per_magnetic_atom": 0}, {"order": "spins opposed in none of the Cr–Cr pairs at 2.93 Å, all at 3.17 Å, none at 3.69 Å, all at 4.87 Å and none at 6.40 Å", "energy_meV_per_magnetic_atom": 35}, {"order": "spins opposed in none of the Cr–Cr pairs at 2.93 Å, all at 3.17 Å, 2/3 at 3.69 Å, 1/3 at 4.87 Å and 2/3 at 6.40 Å", "energy_meV_per_magnetic_atom": 82}, {"order": "spins opposed in all of the Cr–Cr pairs at 2.93 Å, all at 3.17 Å, 2/3 at 3.69 Å, 1/3 at 4.87 Å and 2/3 at 6.40 Å", "energy_meV_per_magnetic_atom": 83}]}, "structure": {"cell": {"a": 3.693, "c": 6.106}, "sites": [["Cr", "2g", 0, 0, 0.2405], ["As", "1c", "1/3", "2/3", 0], ["Se", "1f", "2/3", "1/3", 0.5]], "relaxed_in": "r²SCAN", "starting_structure": "a calculated one from the Alexandria database"}, "ground_state": {"method": "r²SCAN", "program": "dft", "energy_above_hull_meV_per_atom": 11}, "notes_on_the_results": {"notes": ["By their coarse meshes of k-points, the list's energies can be several meV off.", "This is the lowest state found from nine collinear starts. The list's distances and energies, per Cr, are from rougher runs with fewer k-points, on the structure relaxed from parallel spins. With the two compared states relaxed and with the full k-points, the best other state lies 25 meV per Cr higher. The best other state turns over less often than the simplest orders do, as with two layers up and two down, or unevenly, as with one spin in four. Against parallel spins, the lowest of the simplest lies at +76 meV per Cr with the full k-points. The list leaves out further states, from +107 up.", "The best other state, which lay at +35 meV per Cr in the rougher runs, has relaxed into a structure that differs from the ground state's by a strain of up to 1.9% and shifts of up to 0.03 Å. A start with parallel spins that is relaxed from there reaches no clearly lower form.", "It is a half-metal, with its gap in the minority spin."]}}